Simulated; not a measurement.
{"formula": "C11H13NO3", "space_group": "P-1", "property": "band gap", "method": {"name": "HSE06, without phonons or spin–orbit coupling, but for the values that name the coupling", "program": "dft", "known_error": ""}, "notes": ["Coordinates of k are in the reciprocal axes of the conventional cell."], "structure": {"cell": {"a": 5.588, "b": 8.501, "c": 10.38, "alpha": 92.44, "beta": 101.37, "gamma": 93.99}, "sites": [["C", "2i", 0.0457, 0.2506, 0.4281], ["C", "2i", 0.1072, 0.4737, 0.8064], ["C", "2i", 0.1973, 0.9599, 0.7265], ["C", "2i", 0.2137, 0.0372, 0.8499], ["C", "2i", 0.2801, 0.3544, 0.4507], ["C", "2i", 0.3465, 0.5713, 0.8173], ["C", "2i", 0.3798, -0.0058, 0.6544], ["C", "2i", 0.405, 0.8223, 0.1704], ["C", "2i", 0.4114, 0.1457, 0.9008], ["C", "2i", 0.4236, 0.2289, 0.0308], ["C", "2i", 0.4234, 0.8978, 0.2932], ["H", "2i", 0.0421, 0.4496, 0.1956], ["H", "2i", 0.069, 0.396, 0.7169], ["H", "2i", 0.0727, 0.012, 0.9061], ["H", "2i", 0.1273, 0.1595, 0.2588], ["H", "2i", 0.1135, 0.4015, 0.8912], ["H", "2i", 0.2365, 0.4771, 0.4599], ["H", "2i", 0.2501, 0.7399, 0.1293], ["H", "2i", 0.2825, 0.8714, 0.3492], ["H", "2i", 0.3436, 0.6502, 0.7369], ["H", "2i", 0.3843, 0.3394, 0.3735], ["H", "2i", 0.3663, 0.9346, 0.5592], ["H", "2i", 0.393, 0.3265, 0.5441], ["H", "2i", 0.5016, 0.4987, 0.8211], ["O", "2i", 0.0981, 0.7403, 0.4967], ["O", "2i", 0.2745, 0.2078, 0.101], ["O", "2i", 0.3825, 0.6659, 0.9396], ["N", "2i", 0.0051, 0.1487, 0.3192]], "relaxed_in": "r²SCAN+rVV10", "starting_structure": "a measured one from the Crystallography Open Database"}, "values": {"band_gap_eV": 3.97, "gap_type": "direct", "valence_top_at": "zone-boundary point k = (−0.5, 0.5, 0.5)", "conduction_bottom_at": "zone-boundary point k = (−0.5, 0.5, 0.5)", "least_direct_gap_eV": 3.97, "band_gap_with_spin_orbit_eV": 3.97}, "ground_state": {"method": "r²SCAN+rVV10", "program": "dft", "energy_above_hull_meV_per_atom": 147, "band_gap_eV": 3.19, "magnetic_order": "none"}, "notes_on_the_results": {"notes": ["Spin–orbit coupling doesn't change the gap in r²SCAN on this structure, and so is taken not to change HSE06's.", "The remaining notes are on the crystal's structure and ground state.", "Its volume ends 6% smaller than in the measured structure from which it began. The calculation leaves out thermal and zero-point expansion."]}, "run_times": {"this_property": ["HSE06 single point with band energies (56 atoms, 16 k-points, bands at 5 k-points): 47 s on 16 vCPUs (Intel Xeon).", "r²SCAN single point, 2 runs (56 atoms): 10 s (24 k-points) and 30 s (84 k-points) on 16 vCPUs (Intel Xeon).", "r²SCAN single point with band energies, 3 runs (56 atoms, 24 k-points): from 9 s (bands at 15 k-points) to 23 s (bands at 38 k-points) on 16 vCPUs (Intel Xeon), summing to 51 s.", "r²SCAN+SOC single point with band energies (56 atoms, 24 k-points, with a search for the band edges over many further k-points): 52 s on 16 vCPUs (Intel Xeon).", "Together these used 51 vCPU-minutes.", "Of these, the runs added for a study of the band edges with spin–orbit coupling (methods run: r²SCAN, r²SCAN+SOC) used 38 vCPU-minutes.", "A calculation may also rest on runs that weren't added for it."]}}